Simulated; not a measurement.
{"formula": "Y6Zn5Ge", "space_group": "Cmmm", "property": "optical response and colour of a metal", "method": {"name": "r²SCAN", "program": "dft", "known_error": "In our tests on 21 metals, its reflectance near 633 nm missed the measured one by 4 percentage points in the median, but by 19 to 28 in copper, TiN and AuAl₂, and in an earlier test by 38 in VN."}, "notes": ["The spectrum is that of independent particles, without local fields or spin–orbit coupling. The free electrons' damping isn't calculated, but taken as 0.1 eV. The transitions between bands are smeared by 0.1 eV, and their lifetimes, which would smooth peaks and dips, are left out.", "A reflectance is a flat surface's at normal incidence, and the colour is that of its mirror reflection in daylight. They and ε are means over polarisations. The film is free-standing and has that mean ε, and the sunlight is AM1.5G. The sphere is far smaller than the wavelength, and a value for a range is a mean over photon energy.", "The lowest plasmon is taken as the first energy at which ε₁ rises through zero with an ε₂ under 2, or under 5 if that zero is sharp. The strongest peak of energy loss can lie far higher. Over 8 eV ε₁ often grazes zero, so the plasmon can be many eV wide, and another zero could have counted. Its energy hasn't been tested against measurement."], "values": {"unscreened_plasma_energy_of_free_electrons_eV": 2.75, "least_unscreened_plasma_energy_over_polarisations_eV": 2.33, "polarisation_of_plasmon_and_onset": "along c", "lowest_plasmon_eV": 13.19, "interband_onset_eV": null, "reflectance_percent": {"450 nm": 53, "550 nm": 53, "633 nm": 54, "650 nm": 54}, "permittivity_at_633_nm": {"ε1": 1.7, "ε2": 22}, "interband_ε2": {"0.5 eV": 33, "0.75 eV": 13, "1 eV": 14, "1.25 eV": 23, "1.5 eV": 27, "2 eV": 22, "3 eV": 13, "5 eV": 5.2}, "colour_CIELAB": {"L*": 78, "a*": 1, "b*": 1, "C*": 1}, "sunlight_absorbed_by_an_opaque_piece_percent": 46, "daylight_through_a_10_nm_film_percent": 22, "width_of_hyperbolic_range_eV": 0.0, "absorption_of_a_small_sphere_in_water_um2_per_um3": {"400 to 700 nm": 15, "700 to 1350 nm": 4.6}, "mean_interband_ε2_from_800_to_2500_nm": 19}, "structure": {"cell": {"a": 5.021, "b": 15.191, "c": 7.093}, "sites": [["Y", "4k", 0, 0, 0.2532], ["Y", "8n", 0, 0.3344, 0.2485], ["Zn", "2b", 0.5, 0, 0], ["Zn", "4i", 0, 0.1672, 0], ["Zn", "4j", 0, 0.1783, 0.5], ["Ge", "2c", 0.5, 0, 0.5]], "relaxed_in": "r²SCAN", "starting_structure": "a calculated one from the Alexandria database"}, "ground_state": {"method": "r²SCAN", "program": "dft", "energy_above_hull_meV_per_atom": 45, "magnetic_order": "none"}, "notes_on_the_results": {"notes": ["The free electrons' plasma energy is 2.75 eV (2.9 along a, 2.3 along b and 3.0 along c). The plasmon is given for light polarised along c, where the crystal conducts best. That polarisation's ε₁ first rises through zero at 0.76 eV, but with an ε₂ of 11 that is too damped to count as a plasmon. The lowest zero that is sharp, or has little loss, is the plasmon at 13.19 eV.", "Up to 8 eV, the mean ε₂ of the transitions between bands has local peaks of 27 at 1.6 eV and 6.4 at 6.5 eV. For light polarised along c, the ε₂ of the transitions between bands is already over 1 at 0.3 eV, the lowest energy that is looked at, so no onset is given. A clear window, in which it stays under 1 just above the plasmon, is looked for only where the plasmon lies under 5 eV.", "The absorption of a small sphere of it in water has no strong, clear peak between 0.5 and 5 eV, but rises to 97 μm² per μm³ by 5 eV. The sphere's plasmon needs ε₁ near −3.5 and a small ε₂.", "From 2.05 eV to 2.53 eV, ε₁ is negative for one polarisation and positive for another, and that is the widest of several such stretches. But to count as hyperbolic it has to be larger in size than ε₂ in both, and no such range is 0.05 eV wide. Within that stretch it comes nearest at 2.27 eV, where ε is −0.30 + 17i along a, −0.76 + 20i along b and 0.85 + 21i along c."]}, "run_times": {"this_property": ["r²SCAN single point with independent-particle optics (12 atoms, 216 k-points, 108-point k-mesh for the optics, 179 bands, k·p interpolation between the k-points): 2.0 min on 4 vCPUs (AMD EPYC)."]}}